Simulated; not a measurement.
{"formula": "NdP3O9", "space_group": "C222_1", "property": "phonon spectrum", "method": {"name": "harmonic phonons by finite displacements in r²SCAN", "program": "Our DFT code for the forces and phonopy 4.13 for the dynamical matrices, with our own scripts for the force constants, their interpolation and the sums", "known_error": "In our tests of r²SCAN on insulators without moments, the highest optical frequency at Γ, without any longitudinal shift, was typically 1.3% from the measured one (91 crystals) and the entropy at 298 K 1.2% (62), with nine in ten within about 6 and 4%, but one soft polar mode was 30% too low. Those tests had phonopy's usual interpolation, and not this one, which hasn't been tested against measurement. It's least sure for the softest sound waves, which it can make too stiff or too soft, and so for the displacements, above all in layers, chains or molecules."}, "notes": ["The force constants are from frozen waves at 6 distinct wavevectors, on a superlattice that is at least 14 Å across.", "The LO–TO splitting is from Born charges and ε∞ found by perturbation theory in our DFT code with r²SCAN.", "The optical frequencies at Γ are without the shift of the longitudinal modes.", "The sums over the modes are given whether or not the crystal survives to each temperature, and leave out anharmonicity and thermal expansion.", "The sums also lack the part of the 4f electrons that are held in the core.", "An instability between the calculated wavevectors could be missed, as could a weak one to a uniform strain.", "The Debye temperature is that of a Debye spectrum with the same mean frequency, and can lie far from the usual one, which rests on the sound waves.", "Wavevectors q are in the reciprocal axes of the conventional cell. After ≡ comes the shortest equivalent one.", "Our tests of these vibrations against measurement had no crystal with a partly filled 4f shell in the core.", "The remaining notes are on the crystal's structure and ground state.", "Nd is calculated as trivalent, with its 4f electrons held in the core, so their moment and levels are left out. Its PAW file is pslibrary's, regenerated with an added f projector that was set by agreement with VASP.", "The gap in r²SCAN is usually too narrow, but the 4f levels that are left out, above all Pr's and Tb's, can really lie inside a wide gap, and make the real one narrower still."], "caution": "The crystal's structure or ground state is in some doubt; see the notes after the results.", "structure": {"cell": {"a": 8.556, "b": 11.214, "c": 7.319}, "sites": [["Nd", "4a", 0.1235, 0, 0], ["P", "4a", 0.7485, 0, 0], ["P", "8c", 0.01, 0.3254, 0.4535], ["O", "4b", 0, 0.3763, 0.25], ["O", "8c", 0.0202, 0.1957, 0.0404], ["O", "8c", 0.1384, 0.3911, 0.9564], ["O", "8c", 0.1531, 0.02, 0.6677], ["O", "8c", 0.1546, 0.3732, 0.5374]], "relaxed_in": "r²SCAN", "starting_structure": "a measured one from the Crystallography Open Database"}, "values": {"has_imaginary_modes": false, "highest_frequency_cm-1": 1370, "optical_frequencies_at_gamma_cm-1": [44, 44, 53, 63, 85, 92, 108, 108, 127, 128, 144, 152, 157, 164, 170, 198, 207, 220, 222, 224, 232, 244, 271, 274, 280, 288, 294, 321, 339, 342, 343, 354, 357, 366, 380, 403, 434, 450, 461, 461, 464, 467, 491, 497, 517, 527, 530, 555, 557, 557, 566, 677, 683, 708, 743, 765, 806, 941, 994, 998, 1050, 1052, 1075, 1089, 1107, 1131, 1146, 1158, 1166, 1175, 1202, 1267, 1274, 1276, 1281], "highest_longitudinal_frequency_at_gamma_cm-1": 1365, "frequencies_at_zone_boundary_cm-1": {"q = (1, 0, 0) ≡ (0, 1, 0)": [36, 71, 78, 84, 89, 92, 103, 104, 108, 111, 119, 130, 138, 152, 156, 171, 177, 179, 184, 189, 217, 217, 222, 226, 235, 260, 267, 273, 303, 308, 310, 322, 341, 341, 344, 360, 360, 383, 407, 425, 448, 464, 469, 475, 492, 495, 505, 526, 540, 553, 554, 559, 560, 570, 687, 689, 695, 745, 751, 800, 941, 988, 1028, 1066, 1074, 1075, 1089, 1103, 1130, 1147, 1150, 1166, 1175, 1194, 1257, 1264, 1319, 1370], "q = (0, 0, 1/2)": [39, 39, 43, 43, 65, 65, 69, 69, 111, 111, 127, 127, 131, 131, 162, 162, 173, 173, 202, 202, 228, 228, 230, 230, 253, 253, 271, 271, 299, 299, 331, 331, 346, 346, 354, 354, 375, 375, 415, 415, 458, 458, 476, 476, 485, 485, 501, 501, 536, 536, 555, 555, 577, 577, 681, 681, 717, 717, 795, 795, 969, 969, 1029, 1029, 1074, 1074, 1093, 1093, 1140, 1140, 1188, 1188, 1209, 1209, 1269, 1269, 1279, 1279], "q = (1/2, 1/2, 0)": [46, 58, 71, 77, 81, 84, 88, 92, 106, 108, 118, 130, 133, 133, 152, 154, 175, 179, 199, 204, 213, 225, 226, 230, 238, 263, 273, 279, 297, 301, 322, 333, 339, 341, 348, 359, 365, 384, 404, 429, 451, 464, 468, 470, 474, 495, 497, 522, 532, 544, 554, 563, 567, 568, 684, 687, 702, 743, 764, 803, 941, 994, 1017, 1051, 1064, 1079, 1083, 1129, 1134, 1146, 1152, 1168, 1174, 1198, 1272, 1272, 1303, 1345], "q = (1, 0, 1/2) ≡ (0, 1, 1/2)": [61, 61, 75, 75, 97, 97, 107, 107, 123, 123, 126, 126, 144, 144, 171, 171, 181, 181, 187, 187, 210, 210, 232, 232, 241, 241, 280, 280, 302, 302, 320, 320, 333, 333, 358, 358, 367, 367, 416, 416, 468, 468, 478, 478, 480, 480, 517, 517, 552, 552, 556, 556, 570, 570, 686, 686, 712, 712, 780, 780, 960, 960, 1046, 1046, 1078, 1078, 1090, 1090, 1140, 1140, 1171, 1171, 1185, 1185, 1260, 1260, 1340, 1340], "q = (1/2, 1/2, 1/2)": [63, 63, 77, 77, 82, 82, 98, 98, 112, 112, 124, 124, 144, 144, 150, 150, 177, 177, 197, 197, 222, 222, 235, 235, 250, 250, 276, 276, 298, 298, 326, 326, 340, 340, 358, 358, 370, 370, 414, 414, 464, 464, 476, 476, 482, 482, 508, 508, 543, 543, 559, 559, 572, 572, 685, 685, 715, 715, 787, 787, 961, 961, 1038, 1038, 1078, 1078, 1089, 1089, 1140, 1140, 1179, 1179, 1189, 1189, 1273, 1273, 1316, 1316]}, "dispersion_cm-1": {"(ζ, 0, 0)": {"ζ = 0": [0, 0, 0, 44, 44, 53, 63, 85, 92, 108, 108, 127, 130, 144, 152, 157, 164, 187, 198, 207, 220, 222, 232, 244, 252, 274, 280, 283, 288, 295, 321, 339, 342, 343, 354, 357, 366, 380, 403, 434, 450, 461, 461, 464, 471, 491, 501, 527, 530, 539, 555, 557, 566, 579, 679, 683, 708, 743, 765, 806, 941, 998, 1011, 1050, 1052, 1076, 1089, 1131, 1141, 1146, 1166, 1172, 1175, 1202, 1274, 1276, 1281, 1328], "ζ = 1/2*": [32, 48, 61, 67, 74, 87, 95, 101, 106, 115, 123, 134, 134, 141, 148, 159, 164, 173, 196, 211, 221, 221, 225, 232, 233, 264, 275, 281, 293, 303, 322, 326, 336, 349, 349, 352, 368, 384, 404, 428, 450, 465, 466, 473, 479, 495, 498, 523, 536, 539, 554, 561, 567, 572, 684, 688, 702, 743, 759, 803, 941, 999, 1011, 1058, 1060, 1078, 1082, 1132, 1136, 1146, 1154, 1168, 1172, 1199, 1267, 1273, 1303, 1343], "ζ = 1": [36, 71, 78, 84, 89, 92, 103, 104, 108, 111, 119, 130, 138, 152, 156, 171, 177, 179, 184, 189, 217, 217, 222, 226, 235, 260, 267, 273, 303, 308, 310, 322, 341, 341, 344, 360, 360, 383, 407, 425, 448, 464, 469, 475, 492, 495, 505, 526, 540, 553, 554, 559, 560, 570, 687, 689, 695, 745, 751, 800, 941, 988, 1028, 1066, 1074, 1075, 1089, 1103, 1130, 1147, 1150, 1166, 1175, 1194, 1257, 1264, 1319, 1370]}, "(0, ζ, 0)": {"ζ = 0": [0, 0, 0, 44, 44, 53, 63, 85, 92, 108, 108, 127, 128, 149, 152, 157, 164, 170, 198, 217, 220, 224, 232, 244, 246, 271, 274, 282, 288, 294, 322, 339, 342, 343, 354, 357, 368, 380, 403, 434, 450, 461, 464, 467, 491, 496, 497, 517, 527, 530, 557, 557, 566, 567, 677, 683, 708, 743, 765, 808, 941, 994, 1050, 1050, 1052, 1075, 1089, 1107, 1131, 1146, 1158, 1166, 1176, 1202, 1267, 1274, 1276, 1365], "ζ = 1/2*": [27, 49, 62, 69, 85, 87, 93, 96, 99, 110, 113, 122, 125, 138, 159, 161, 173, 176, 192, 202, 213, 218, 222, 228, 249, 267, 274, 275, 301, 301, 322, 324, 340, 347, 351, 354, 362, 382, 404, 430, 450, 461, 468, 470, 494, 495, 496, 526, 531, 542, 552, 559, 567, 568, 683, 684, 702, 744, 758, 804, 941, 991, 1034, 1059, 1068, 1078, 1095, 1095, 1133, 1146, 1151, 1166, 1176, 1198, 1261, 1270, 1299, 1367], "ζ = 1": [36, 71, 78, 84, 89, 92, 103, 104, 108, 111, 119, 130, 138, 152, 156, 171, 177, 179, 184, 189, 217, 217, 222, 226, 235, 260, 267, 273, 303, 308, 310, 322, 341, 341, 344, 360, 360, 383, 407, 425, 448, 464, 469, 475, 492, 495, 505, 526, 540, 553, 554, 559, 560, 570, 687, 689, 695, 745, 751, 800, 941, 988, 1028, 1066, 1074, 1075, 1089, 1103, 1130, 1147, 1150, 1166, 1175, 1194, 1257, 1264, 1319, 1370]}, "(0, 0, ζ)": {"ζ = 0": [0, 0, 0, 44, 45, 53, 63, 85, 95, 108, 115, 128, 133, 144, 152, 157, 164, 170, 199, 207, 222, 224, 232, 244, 246, 271, 274, 280, 288, 294, 321, 339, 342, 347, 354, 357, 366, 381, 403, 434, 460, 461, 464, 467, 470, 497, 500, 517, 527, 530, 555, 557, 557, 580, 677, 683, 708, 743, 780, 806, 962, 994, 998, 1050, 1069, 1075, 1089, 1107, 1134, 1158, 1166, 1175, 1202, 1220, 1267, 1276, 1276, 1281], "ζ = 1/4*": [22, 25, 45, 51, 51, 63, 67, 77, 92, 118, 118, 124, 133, 139, 156, 163, 165, 171, 200, 205, 221, 227, 231, 240, 246, 266, 271, 273, 292, 301, 324, 337, 343, 348, 353, 356, 369, 380, 406, 427, 458, 460, 469, 472, 476, 494, 499, 508, 533, 533, 554, 556, 565, 580, 679, 682, 709, 733, 786, 803, 964, 979, 1015, 1043, 1071, 1075, 1091, 1100, 1136, 1148, 1179, 1187, 1197, 1219, 1267, 1273, 1278, 1280], "ζ = 1/2": [39, 39, 43, 43, 65, 65, 69, 69, 111, 111, 127, 127, 131, 131, 162, 162, 173, 173, 202, 202, 228, 228, 230, 230, 253, 253, 271, 271, 299, 299, 331, 331, 346, 346, 354, 354, 375, 375, 415, 415, 458, 458, 476, 476, 485, 485, 501, 501, 536, 536, 555, 555, 577, 577, 681, 681, 717, 717, 795, 795, 969, 969, 1029, 1029, 1074, 1074, 1093, 1093, 1140, 1140, 1188, 1188, 1209, 1209, 1269, 1269, 1279, 1279]}}, "density_of_states": {"bin_width_cm-1": 100, "percent_of_modes": [10, 15, 12, 12, 11, 10, 3, 4, 1, 3, 7, 8, 3, 2]}, "mean_frequency_cm-1": 521, "mean_frequency_by_element_cm-1": {"Nd": 140, "P": 646, "O": 522}, "debye_temperature_of_the_mean_frequency_K": 1000, "widest_gap_cm-1": 133, "branch_groups": [{"branches": 38, "range_cm-1": [0, 384], "kinetic_energy_percent": {"O": 70, "Nd": 16, "P": 14}}, {"branches": 2, "range_cm-1": [403, 434], "kinetic_energy_percent": {"O": 89, "P": 11}}, {"branches": 14, "range_cm-1": [448, 580], "kinetic_energy_percent": {"O": 71, "P": 28}}, {"branches": 4, "range_cm-1": [677, 745], "kinetic_energy_percent": {"P": 54, "O": 46}}, {"branches": 2, "range_cm-1": [751, 808], "kinetic_energy_percent": {"P": 64, "O": 36}}, {"branches": 14, "range_cm-1": [941, 1220], "kinetic_energy_percent": {"O": 76, "P": 24}}, {"branches": 4, "range_cm-1": [1257, 1370], "kinetic_energy_percent": {"O": 56, "P": 44}}], "zero_point_energy_meV_per_atom": 96.9, "vibrational_free_energy_meV_per_atom": {"50 K": 97, "100 K": 95, "200 K": 87, "298 K": 72, "600 K": -3, "1000 K": -152}, "vibrational_entropy_J_per_K_mol_atoms": {"50 K": 1.6, "100 K": 4.8, "200 K": 11.4, "298 K": 17.0, "600 K": 30.0, "1000 K": 41.4}, "isochoric_heat_capacity_J_per_K_mol_atoms": {"50 K": 3.0, "100 K": 6.8, "200 K": 12.3, "298 K": 15.8, "600 K": 21.1, "1000 K": 23.3}, "isochoric_specific_heat_at_298_K_J_per_g_K": 0.537, "mean_on_site_force_constant_N_per_m": {"Nd": 217, "P": 1041, "O": 391}, "rms_displacement_along_one_axis_at_298_K_Å": {"Nd": 0.074, "P": 0.085, "O": 0.124}, "rms_displacement_along_one_axis_at_0_K_Å": {"Nd": 0.032, "P": 0.042, "O": 0.064}, "rms_displacement_by_axis_at_298_K_Å": {"Nd": {"a": 0.071, "b": 0.074, "c": 0.077}, "P": {"a": 0.076, "b": 0.083, "c": 0.094}, "O": {"a": 0.125, "b": 0.121, "c": 0.126}}}, "ground_state": {"method": "r²SCAN", "program": "our DFT code", "energy_above_hull_meV_per_atom": 0, "magnetic_order_without_4f_moments": "none"}, "notes_on_the_results": {"notes": ["For the interpolation, each force constant, apart from the dipoles' part, which is summed by Ewald's method, is shared among its pair's periodic images, with weights that fall as the seventh power of their distance, and the shares are then adjusted to meet Born and Huang's conditions of rotational invariance and zero stress. That leaves the modes at the superlattice's own wavevectors as they were calculated.", "The zone's boundary is listed only where a wave doubles the cell. The softest mode there has 44% of its kinetic energy on O, 28% on Nd and 28% on P, and moves the atoms mostly along c.", "The dispersion's lines are in the reciprocal axes of the conventional cell, and run from Γ up to the wave that doubles the primitive cell. A point with * is interpolated, which is least sure for the lowest branches, and can make a real mode imaginary, or an imaginary one real. At ζ = 0 the longitudinal modes have their shift for that direction.", "The remaining notes are on the crystal's structure and ground state.", "Learned potentials relaxed some other structures of this formula and put them higher, and DFT didn't calculate them, so one may still be lower."]}, "run_times": {"this_property": ["Our DFT code, r²SCAN single point, 43 runs (26 atoms, 32 k-points): 29 to 38 s each on 4 vCPUs (AMD EPYC), summing to 24 min.", "Our DFT code, r²SCAN single point, 139 runs (52 atoms, 16 k-points): 14 to 26 s each on 16 vCPUs (AMD EPYC), summing to 45 min.", "Our DFT code, r²SCAN DFPT permittivity and Born charges with their ground state (26 atoms, 32 k-points): 2.1 min on 16 vCPUs (AMD EPYC).", "phonopy, phonon spectrum and thermal properties from given force constants (26 atoms): 13 s on 4 vCPUs (Intel Xeon).", "phonopy, phonon spectrum and thermal properties from given force constants (26 atoms): 53 s on 1 vCPU (Intel Xeon).", "phonopy, phonon density of states from given force constants (26 atoms): 12 s on 1 vCPU (Intel Xeon).", "phonopy, phonon dispersion from given force constants (26 atoms): 1 s on 1 vCPU (Intel Xeon).", "Together these used 14 vCPU-hours."]}}